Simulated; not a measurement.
{"title": "Al in place of C, by its depth in H-covered diamond(110)", "sort": "surface segregation", "process": "epitaxy on diamond from the vapour, or its doping, pretreatment or contamination", "equation": "Al (deep) + C (shallow) → Al (shallow) + C (deep)", "surface": "H-covered diamond(110): unreconstructed. Each dangling bond bears H.", "series": [{"series": "surface segregation, as the crystal changes (dopant: Al; face: (110); cover: H)", "what_changes": "the crystal", "here": "diamond"}, {"series": "surface segregation, as the dopant changes (crystal: diamond; face: (110); cover: H)", "what_changes": "the dopant", "here": "Al"}, {"series": "surface segregation, as the face changes (dopant: Al; crystal: diamond; cover: H)", "what_changes": "the face", "here": "(110)"}], "method": {"slab": "The slab has 8 atomic layers, and was built at the bulk's r²SCAN+rVV10 lattice constants. Its lowest layer is held, as is the underside's ending of H. The top's reconstruction and cover were chosen, and weren't tested against others. The dopant was relaxed from the lattice's sites. No other form, such as an interstitial, was searched for. For this record DFT relaxed all but the 48 held atoms of the slab's 240 (AlC₁₉₁H₄₈), in a periodic cell of 10.06 by 10.67 Å at 90° (1.07 nm²) that is 22.5 Å high.", "dft": "Plane-wave PAW DFT in our DFT code, with a cutoff of 510 eV (around which the plane waves fade out), a 2×2 mesh of k-points shifted from Γ by 0.5 and 0.5 of a step, Gaussian smearing of 0.02 eV and a dipole correction. Each gas is one molecule in a box, at the same cutoff. Structures were converged on r²SCAN+rVV10's own forces, to 0.03 eV/Å unless a doubt says otherwise, by our optimiser, in which a learned potential only chooses the next point. Each energy is then a single point with a search for lower electronic states, magnetic ones included. The values in HSE06-D3(BJ), rev-vdW-DF2, RPBE and ωB97M-V are such single points on r²SCAN+rVV10's structures, and not those methods' own minima or saddles. RPBE has no dispersion term, so can put a state that dispersion binds, as it does a large adsorbed molecule, far too high.", "search": "Each slab was relaxed by DFT from the built lattice, with no search for rebuilt forms, so a lower form may exist."}, "known_errors": ["This sort of step missed our check against measurements. Against 6 measured segregation enthalpies on Si(001) and Ge(001), r²SCAN+rVV10 was off by 0.29 eV on average (53% of their mean size), and too low in 4. On the same structures the error was 0.30 eV (53%) in HSE06-D3(BJ), 0.26 eV (47%) in rev-vdW-DF2, 0.28 eV (51%) in RPBE. Of 9 differences over 0.3 eV between those cases, r²SCAN+rVV10 had the right sign in 8, and was off by 0.39 eV (72%) on average. The references are all one laboratory's, from growth that may not have reached equilibrium, and no compound was checked.", "On our structures, mostly of non-metals, VASP's single points repeated 133 of r²SCAN+rVV10's barriers to 0.008 eV on average (1% of their mean size), and 159 reaction energies to 0.012 eV (1%). A finer k-mesh moved such values by under 0.01 eV on average (under 1%), and by 0.17 eV at most.", "Segregation energies can depend more on the k-mesh than that average, where the dopant gives a carrier. A dopant can also give its carrier to the surface's own states, and its energy then needn't have levelled off by the deep reference's layer.", "Energies are electronic ones, extrapolated to no smearing, with no zero-point, thermal or entropy terms and no spin–orbit coupling. They hold for this slab and coverage, and the slab's size wasn't varied for this case."], "values": [{"quantity": "segregation energy to the top atomic layer", "definition": "The neutral slab's energy with the Al atom there, less that with it in the fifth atomic layer, so it's negative where the shallower site is favoured. There is one Al atom to 107 Å² of the face, so neither state is the dilute bulk's. In a covered site the Al atom starts bonded to that site's H.", "eV": {"r²SCAN+rVV10": -3.58, "HSE06-D3(BJ)": -3.53, "rev-vdW-DF2": -3.51, "RPBE": -3.51}, "agreement": "The slab's 3 methods with dispersion agree on the sign, and span 0.07 eV, or 2% of r²SCAN+rVV10's value. RPBE, without dispersion, has the same sign as r²SCAN+rVV10."}, {"quantity": "segregation energy to the second atomic layer", "definition": "As for the value before, at this site.", "eV": {"r²SCAN+rVV10": -1.51, "HSE06-D3(BJ)": -1.49, "rev-vdW-DF2": -1.43, "RPBE": -1.47}, "agreement": "The slab's 3 methods with dispersion agree on the sign, and span 0.08 eV, or 5% of r²SCAN+rVV10's value. RPBE, without dispersion, has the same sign as r²SCAN+rVV10."}, {"quantity": "segregation energy to the third atomic layer", "definition": "As for the value before, at this site.", "eV": {"r²SCAN+rVV10": -0.37, "HSE06-D3(BJ)": -0.37, "rev-vdW-DF2": -0.37, "RPBE": -0.37}, "agreement": "The slab's 3 methods with dispersion agree on the sign, and span 0.00 eV, or 0% of r²SCAN+rVV10's value. RPBE, without dispersion, has the same sign as r²SCAN+rVV10."}, {"quantity": "segregation energy to the fourth atomic layer", "definition": "As for the value before, at this site.", "eV": {"r²SCAN+rVV10": -0.07, "HSE06-D3(BJ)": -0.08, "rev-vdW-DF2": -0.07, "RPBE": -0.08}, "agreement": "The slab's 3 methods with dispersion agree on the sign, and span 0.01 eV. RPBE, without dispersion, has the same sign as r²SCAN+rVV10."}, {"quantity": "segregation energy to the top atomic layer, with that site's H gone to the gas as ½ H₂", "definition": "The energy of the slab with a bare Al atom in its top layer and of half a H₂ molecule, less that of the wholly covered slab with the Al atom in the fifth atomic layer.", "eV": {"r²SCAN+rVV10": -2.79, "HSE06-D3(BJ)": -2.92, "rev-vdW-DF2": -2.84, "RPBE": -2.84}, "agreement": "The slab's 3 methods with dispersion agree on the sign, and span 0.13 eV, or 5% of r²SCAN+rVV10's value. RPBE, without dispersion, has the same sign as r²SCAN+rVV10."}], "states": {"about": "All of these are r²SCAN+rVV10's, unless a key names another method. An atom's number is its place in the cell, and a bonded neighbour is any atom within about 1.3 times the sum of the covalent radii, which at a saddle can be a mere contact. Atoms' moments are Hirshfeld's. A slab's gap and edges are those of the whole thin slab at its k-points, surface states and underside included, so they aren't the material's own. Those points omit Γ, so they can overstate even the slab's gap, and serve only to compare states. Where a molecule has no bound empty level, its LUMO is a state of its box. The dipole is the whole cell's, and is positive where its positive end is on top.", "each": [{"state": "Al in the top atomic layer", "formula": "AlC₁₉₁H₄₈", "forms_relaxed_by_dft": 1, "bonded_neighbours_Å": {"Al11": "H239 1.60, C7 1.87, C6 1.88, C35 2.17"}, "bader_charges_e": {"Al11": 2.35}, "moments_muB": {"cell": 1.0, "C35": 0.32}, "gap_eV": {"r²SCAN+rVV10": 0.78, "HSE06-D3(BJ)": 1.48}, "band_edges_from_the_vacuum_eV": {"r²SCAN+rVV10": {"highest_filled": -3.81, "lowest_empty": -3.03}, "HSE06-D3(BJ)": {"highest_filled": -4.29, "lowest_empty": -2.8}}, "dipole_e_Å": -0.33, "positions_Å": "C6 3.61 2.63 15.72; C7 6.46 2.61 15.74; Al11 5.04 3.67 16.34; C35 5.03 4.52 14.35; H239 5.01 4.27 17.83"}, {"state": "Al in the second atomic layer", "formula": "AlC₁₉₁H₄₈", "forms_relaxed_by_dft": 1, "bonded_neighbours_Å": {"Al35": "8 C at 1.84 to 2.55"}, "bader_charges_e": {"Al35": 2.41}, "moments_muB": {"cell": 1.0, "C38": 0.19, "C39": 0.18}, "gap_eV": {"r²SCAN+rVV10": 0.32, "HSE06-D3(BJ)": 0.79}, "band_edges_from_the_vacuum_eV": {"r²SCAN+rVV10": {"highest_filled": -3.03, "lowest_empty": -2.7}, "HSE06-D3(BJ)": {"highest_filled": -3.37, "lowest_empty": -2.57}}, "dipole_e_Å": -0.03, "positions_Å": "C6 3.71 2.56 15.76; C7 6.35 2.56 15.76; C11 5.03 3.22 16.20; C34 2.51 4.46 14.44; Al35 5.03 4.33 14.74; C36 7.56 4.46 14.44; C38 3.62 5.48 14.45; C39 6.44 5.48 14.45; C59 5.03 3.47 13.09"}, {"state": "Al in the third atomic layer", "formula": "AlC₁₉₁H₄₈", "forms_relaxed_by_dft": 1, "bonded_neighbours_Å": {"Al59": "8 C at 1.78 to 2.54"}, "bader_charges_e": {"Al59": 2.41}, "moments_muB": {"cell": 1.0, "C54": 0.18, "C55": 0.15}, "gap_eV": {"r²SCAN+rVV10": 0.29, "HSE06-D3(BJ)": 0.7}, "band_edges_from_the_vacuum_eV": {"r²SCAN+rVV10": {"highest_filled": -3.05, "lowest_empty": -2.76}, "HSE06-D3(BJ)": {"highest_filled": -3.37, "lowest_empty": -2.67}}, "dipole_e_Å": -0.07, "positions_Å": "C35 5.03 4.57 14.75; C38 3.76 5.37 14.52; C39 6.30 5.37 14.52; C54 3.59 2.51 13.18; C55 6.47 2.51 13.18; C58 2.50 3.55 13.18; Al59 5.03 3.61 13.25; C60 7.57 3.55 13.18; C83 5.03 4.56 11.74"}, {"state": "Al in the fourth atomic layer", "formula": "AlC₁₉₁H₄₈", "forms_relaxed_by_dft": 1, "bonded_neighbours_Å": {"Al83": "8 C at 1.77 to 2.55"}, "bader_charges_e": {"Al83": 2.41}, "moments_muB": {"cell": 1.0, "C87": 0.17, "C86": 0.15}, "gap_eV": {"r²SCAN+rVV10": 0.27, "HSE06-D3(BJ)": 0.64}, "band_edges_from_the_vacuum_eV": {"r²SCAN+rVV10": {"highest_filled": -2.96, "lowest_empty": -2.69}, "HSE06-D3(BJ)": {"highest_filled": -3.29, "lowest_empty": -2.65}}, "dipole_e_Å": -0.03, "positions_Å": "C54 3.77 2.63 13.23; C55 6.30 2.63 13.23; C59 5.03 3.44 13.40; C82 2.49 4.46 11.92; Al83 5.03 4.43 11.94; C84 7.57 4.45 11.92; C86 3.58 5.49 11.92; C87 6.48 5.49 11.92; C107 5.03 3.44 10.47"}, {"state": "Al in the fifth atomic layer", "formula": "AlC₁₉₁H₄₈", "forms_relaxed_by_dft": 1, "bonded_neighbours_Å": {"Al107": "C131 1.76, C83 1.77, C103 1.80, C102 1.80, C108 2.54, C106 2.54, C87 2.55"}, "bader_charges_e": {"Al107": 2.41}, "moments_muB": {"cell": 1.0, "C102": 0.16, "C103": 0.15}, "gap_eV": {"r²SCAN+rVV10": 0.28, "HSE06-D3(BJ)": 0.64}, "band_edges_from_the_vacuum_eV": {"r²SCAN+rVV10": {"highest_filled": -2.96, "lowest_empty": -2.68}, "HSE06-D3(BJ)": {"highest_filled": -3.3, "lowest_empty": -2.65}}, "dipole_e_Å": -0.01, "positions_Å": "C83 5.03 4.57 12.13; C87 6.30 5.37 11.97; C102 3.58 2.51 10.66; C103 6.48 2.51 10.66; C106 2.49 3.55 10.66; Al107 5.03 3.57 10.68; C108 7.57 3.55 10.66; C131 5.03 4.57 9.22"}, {"state": "Al in the top atomic layer, without that site's H", "formula": "AlC₁₉₁H₄₇", "forms_relaxed_by_dft": 1, "bonded_neighbours_Å": {"Al11": "C7 1.82, C6 1.82, C35 1.89"}, "bader_charges_e": {"Al11": 2.23}, "gap_eV": {"r²SCAN+rVV10": 1.59, "HSE06-D3(BJ)": 2.24}, "band_edges_from_the_vacuum_eV": {"r²SCAN+rVV10": {"highest_filled": -3.29, "lowest_empty": -1.71}, "HSE06-D3(BJ)": {"highest_filled": -3.72, "lowest_empty": -1.48}}, "dipole_e_Å": 0.07, "positions_Å": "C6 3.55 2.57 15.82; C7 6.52 2.57 15.82; Al11 5.03 3.61 16.01; C35 5.03 4.53 14.37"}, {"state": "H₂ in the gas", "formula": "H₂", "bonded_neighbours_Å": {"H1": "H2 0.74"}, "bader_charges_e": {"H1": 0.0}, "homo_lumo_gap_eV": {"r²SCAN+rVV10": 10.91, "HSE06-D3(BJ)": 11.48}}]}, "run_times": ["r²SCAN+rVV10 relaxation in our DFT code, with the learned potential PET-MAD choosing the steps, 6 runs (239 to 240 atoms): 90 to 971 s each on 16 vCPUs (AMD EPYC, Intel Xeon).", "r²SCAN+rVV10 single point in our DFT code, with a search for lower electronic states, 6 runs (239 to 240 atoms): 155 to 374 s each on 16 vCPUs (AMD EPYC 9755, Intel Xeon, Intel Xeon 6975P-C).", "r²SCAN+rVV10 relaxation of a molecule in our DFT code, with the learned potential PET-MAD choosing the steps (2 atoms): 15 s on 8 vCPUs (AMD EPYC).", "r²SCAN+rVV10 single point of a molecule in our DFT code, with a search for lower electronic states (2 atoms): 18 s on 8 vCPUs (AMD EPYC).", "rev-vdW-DF2 single point in our DFT code, with a search for lower electronic states, 6 runs (239 to 240 atoms): 117 to 315 s each on 16 vCPUs (AMD EPYC, Intel Xeon).", "RPBE single point in our DFT code, with a search for lower electronic states, 6 runs (239 to 240 atoms): 91 to 511 s each on 16 vCPUs (AMD EPYC, Intel Xeon, Intel Xeon 6975P-C).", "HSE06-D3(BJ) single point in our DFT code, with a search for lower electronic states, 6 runs (239 to 240 atoms): 21 to 25 s each on one H100.", "ωB97M-V single point in our DFT code, with a search for lower electronic states (239 atoms): 62 s on one H100.", "rev-vdW-DF2 single point of a molecule in our DFT code, with a search for lower electronic states (2 atoms): 9 s on 8 vCPUs (AMD EPYC).", "RPBE single point of a molecule in our DFT code, with a search for lower electronic states (2 atoms): 6 s on 8 vCPUs (AMD EPYC).", "HSE06-D3(BJ) single point of a molecule in our DFT code, with a search for lower electronic states (2 atoms): 9 s on 8 vCPUs (AMD EPYC).", "ωB97M-V single point of a molecule in our DFT code, with a search for lower electronic states (2 atoms): 22 s on 8 vCPUs (AMD EPYC)."]}